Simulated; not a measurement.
{"formula": "RbOsH2Cl8", "space_group": "P-1", "property": "effective masses", "method": {"name": "r²SCAN+rVV10 without spin–orbit coupling or phonons, as the bare bands' conductivity masses, averaged over each edge's carriers at 300 K", "program": "The DFT code and BoltzTraP2 26.3.1"}, "notes": ["A carrier's mass is the harmonic mean over directions.", "The distance to the next band is the least at one k-point, among the states within 0.1 eV of the edge.", "Spin–orbit coupling on its heavy atoms can change the masses markedly.", "The moments are held in their order, which a real crystal may have lost at 300 K. Another order, even of nearly the same energy, can halve or double a heavy mass.", "Values are capped at 50 mₑ. A heavier mass is only rough, and the interpolation's noise can make it far too light.", "The remaining notes are on the crystal's structure and ground state.", "Without a U, the gap in r²SCAN+rVV10 of a compound with moments on an open d shell can be several times too narrow.", "With spin–orbit coupling a gap in r²SCAN+rVV10 is usually too narrow, so it needn't be nearer the real one than the gap without.", "The magnetic orders were compared without spin–orbit coupling, which is strong on Os, and can change which is lowest.", "r²SCAN+rVV10 can choose the wrong magnetic order, or give one to a crystal that really has none."], "caution": "Some of these results are doubtful; see the notes after them.", "structure": {"cell": {"a": 6.077, "b": 7.825, "c": 6.203, "alpha": 74.03, "beta": 81.41, "gamma": 82.26}, "sites": [["Rb", "1a", 0, 0, 0], ["Os", "1g", 0, 0.5, 0.5], ["H", "2i", 0.3892, 0.2775, 0.1823], ["Cl", "2i", 0.1071, 0.76, 0.5415], ["Cl", "2i", 0.2096, 0.5476, 0.1472], ["Cl", "2i", 0.3044, 0.3418, 0.6658], ["Cl", "2i", 0.4506, 0.1071, 0.2152]], "relaxed_in": "r²SCAN+rVV10", "starting_structure": "a calculated one from the Alexandria database"}, "values": {"electron_mass_mₑ": "over 50", "electron_masses_by_direction_mₑ": {"at 22° from [10−1]": 47, "at 7° from [01−1]": 48, "at 16° from [101]": "over 50"}, "electron_density_of_states_mass_mₑ": 14, "effective_density_of_conduction_states_at_300_K_per_cm3": 1.3e+21, "distance_to_the_next_conduction_band_of_its_spin_eV": 0.05, "hole_mass_mₑ": 8.4, "hole_masses_by_direction_mₑ": {"at 19° from a": 5.1, "at 25° from [10−1]": 9.6, "at 11° from the normal to the ac plane": 18}, "hole_density_of_states_mass_mₑ": 9.3, "effective_density_of_valence_states_at_300_K_per_cm3": 7.1e+20, "distance_to_the_next_valence_band_of_its_spin_eV": 0.0}, "ground_state": {"method": "r²SCAN+rVV10", "program": "dft", "energy_above_hull_meV_per_atom": 10, "magnetic_order": "antiferromagnetic"}, "notes_on_the_results": {"notes": ["Electrons: 46.7 mₑ at 22° from [10−1], 47.7 at 7° from [01−1] and 130 at 16° from [101], with a harmonic mean of 60. Their density-of-states mass, with all bands and valleys, is 14.2 mₑ. At the edge's own wavevector, the next band of its spin lies 0.09 eV higher. Among the states within 0.1 eV of the edge, that vertical distance falls to about 0.05 eV.", "HSE06 puts a band edge in another valley, so the masses may differ from these.", "The gap of these bands, 1.31 eV, is well under HSE06's, 2.32, so their edges may be other states than the real ones, or have other shapes.", "The magnetic cell is twice as large as the crystal's primitive cell. That folds the bands, so the next band can be the same one, brought from another wavevector.", "The remaining notes are on the crystal's structure and ground state.", "The crystal's relaxation moved far from the starting structure.", "The crystal's strongest bonds, judged by their lengths, formed layers before its relaxation, and now form a three-dimensional network."], "on_the_method": {"known_error": "We have no test on magnets or on bands as narrow as its electrons' and holes', whose masses depend strongly on the functional, and whose real carriers often hop as small polarons."}}, "run_times": {"this_property": ["r²SCAN+rVV10 single point with band energies, 5 runs (24 atoms, 72 k-points, spin-polarised): from 23 s (bands at 51 k-points) to 47 s (bands at 320 k-points) on 16 vCPUs (AMD EPYC), summing to 3.2 min.", "BoltzTraP2, band interpolation and Boltzmann transport (24 atoms, 16 bands, 406 irreducible k-points): 5 s on 4 vCPUs (AMD EPYC).", "Together these used 51 vCPU-minutes."]}}